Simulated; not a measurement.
{"formula": "NaMg4(AsO4)3", "space_group": "I-42d", "property": "relaxed structure and formation energy", "method": {"name": "r²SCAN", "program": "dft", "known_error": "On oxides and halides in our tests, it missed measured formation enthalpies by 0.07 eV per atom and volumes by 1% on average. Its competing phases and elements may have used any of our builds. Put on one zero, their energies agreed within 0.13 meV per atom in nine of ten, but about one magnetic run in fifty ended in another state."}, "notes": ["A learned potential took the relaxation's first steps, and DFT finished it. No distortion of lower symmetry was looked for, except any that an order of spins or orbitals brings, so the crystal may be unstable against one.", "The hull is built from a list of measured and predicted phases of these elements, in the same method. Most of those were relaxed by a learned potential and then loosely by DFT, which in a few left the potential's cell as it was.", "A label such as Mg1 counts that element's sites, in the structure's order.", "The formation energy is relative to bcc Na, hcp Mg, black As (not its usual form) and O₂ molecules.", "Our list of phases has no other structure of this formula, so none was compared.", "The gap in r²SCAN is typically 20 to 30% too narrow, by our tests."], "values": {"formation_energy_eV_per_atom": -2.22, "energy_above_hull_meV_per_atom": 0, "cohesive_energy_eV_per_atom": 4.75, "band_gap_eV": 4.38, "gap_is_direct": false, "least_direct_gap_eV": 4.48, "density_g_per_cm3": 4.01, "volume_Å3_per_atom": 11.11, "magnetic_order": "none", "dimensions_of_bonding": 3, "is_polar": false, "nearest_neighbours_Å": {"As–O": 1.69, "Mg–O": 2.02, "Na–O": 2.32}, "neighbours": {"Na": "8 O (4 at 2.32 and 4 at 2.69 Å)", "Mg1": "6 O (2 at 2.07, 2 at 2.08 and 2 at 2.16 Å) [MgO₆ octahedron, angles 81 to 105°]", "Mg2": "6 O (2 at 2.02, 2 at 2.08 and 2 at 2.14 Å) [MgO₆ octahedron, angles 75 to 103°]", "As1 and As2": "4 O at 1.69 to 1.70 Å [AsO₄ tetrahedron, angles 99 to 122°]", "O1": "1 As at 1.70 Å, 2 Mg at 2.07 and 2.14 Å and 1 Na at 2.32 Å", "O2": "1 As at 1.69 Å, 2 Mg at 2.08 and 2.16 Å and 1 Na at 2.69 Å", "O3": "1 As at 1.69 Å and 2 Mg at 2.02 and 2.08 Å"}, "shortest_distances_of_other_pairs_Å": {"Mg–Mg": 3.1, "Na–Mg": 3.42}, "lowest_mixture_of_other_formulas": [{"formula": "Mg3(AsO4)2", "space_group": "I-4", "share_of_atoms": 0.65, "formation_energy_eV_per_atom": -2.233, "structure_is_from": "the Materials Project"}, {"formula": "NaMgAsO4", "space_group": "Pnma", "share_of_atoms": 0.35, "formation_energy_eV_per_atom": -2.125, "structure_is_by_analogy": true}], "energy_above_that_mixture_meV_per_atom": -25}, "measured": ["Measured at an unlisted temperature: a = 6.817 Å and c = 19.242 Å (Acta Crystallographica E, 2004; COD 2203846). The relaxed volume is 0.6% smaller. In the measured cell, the relaxed fractional coordinates put every atom within 0.02 Å of its measured place.", "Measured: volume 11.18 Å³/atom (293 K, diffraction)."], "structure": {"cell": {"a": 6.81, "c": 19.163}, "sites": [["Na", "4a", 0, 0, 0], ["Mg", "8c", 0, 0, 0.2708], ["Mg", "8d", 0.2572, 0.25, 0.125], ["As", "4b", 0, 0, 0.5], ["As", "8d", 0.845, 0.25, 0.125], ["O", "16e", 0.0077, 0.2034, 0.1906], ["O", "16e", 0.0461, 0.224, 0.3491], ["O", "16e", 0.0579, 0.2068, 0.5441]], "relaxed_in": "r²SCAN", "before_relaxation": {"source": "a measured one from the Crystallography Open Database", "space_group": "I-42d", "cell": {"a": 6.817, "c": 19.242}, "sites": [["Na", "4a", 0, 0, 0], ["Mg", "8c", 0, 0, 0.2705], ["Mg", "8d", 0.2588, 0.25, 0.125], ["As", "4b", 0, 0, 0.5], ["As", "8d", 0.8447, 0.25, 0.125], ["O", "16e", 0.0064, 0.2041, 0.1904], ["O", "16e", 0.046, 0.2227, 0.3496], ["O", "16e", 0.0581, 0.2068, 0.5441]]}}, "notes_on_the_results": {"notes": ["Through its 8 O, Na shares edges with 8 Mg and 4 As. Through its 6 O, Mg1 shares edges with 2 Na and 2 Mg, and corners with 2 Mg (Mg–O–Mg 124°) and 6 As. Through its 6 O, Mg2 shares edges with 2 Na, 2 Mg and 1 As, and corners with 2 Mg (Mg–O–Mg 124°) and 4 As. Through its 4 O, As1 shares corners with 8 Mg. Through its 4 O, As2 shares edges with 2 Na and 1 Mg, and corners with 6 Mg.", "The relaxed crystal is itself among the listed phases, one from the Materials Project, and the Materials Project or the COD lists a sample in its space group.", "No moments survive from a start with parallel spins.", "The band gap is indirect, from a point near k = (0.47, 0.43, 0.5) to Γ. The least direct gap lies at Γ. Here k is in the reciprocal axes of the conventional cell."]}, "run_times": {"relaxation_and_ground_state": ["The learned potential PET-MAD, first guess at the structure, which DFT may not use (40 atoms): 10 s on 4 vCPUs (Intel Xeon).", "r²SCAN single point, 2 runs (40 atoms): 12 s (32 k-points, spin-polarised) and 16 s (100 k-points) on 16 vCPUs (AMD EPYC).", "r²SCAN relaxation (40 atoms, 32 k-points, 4 steps): 12 s on 16 vCPUs (AMD EPYC).", "r²SCAN single point with band energies, 3 runs (40 atoms, 32 k-points): from 15 s (bands at 15 k-points) to 25 s (bands at 39 k-points) on 16 vCPUs (AMD EPYC), summing to 56 s.", "Together these used 26 vCPU-minutes."]}}